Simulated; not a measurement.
{"formula": "NaB(OH)4", "space_group": "P2_1/c", "property": "large polarons", "method": {"name": "r²SCAN+rVV10, by Fröhlich's model and Feynman's solution of it, from the band masses, the Born charges and the vibrations at Γ, with the response to a field in r²SCAN", "program": "dft", "known_error": "In our tests on six simple semiconductors and halides, the electrons' coupling lay within 20% of the value that follows from measurements in five (listed by Devreese, arXiv:cond-mat/0004497) and was half of it in CuCl (whose measured phonon we took from memory), and holes, edges of d or f bands and compounds of Pb, Bi or Po weren't tested."}, "notes": ["Masses are in electron masses, at the polar phonons' energy from each band edge, and α is the Fröhlich coupling. The model leaves out short-range forces, which can trap a carrier whatever its α.", "The remaining notes are on the crystal's structure and ground state.", "The gap in r²SCAN+rVV10 is typically 20 to 30% too narrow, by our tests."], "caution": "Some of these results are doubtful; see the notes after them.", "structure": {"cell": {"a": 6.071, "b": 10.297, "c": 5.808, "beta": 112.44}, "sites": [["Na", "4e", 0.2438, 0.0205, 0.2521], ["H", "4e", -0.0255, 0.621, 0.9204], ["H", "4e", 0.1349, 0.6903, 0.4295], ["H", "4e", 0.3872, 0.0919, 0.8506], ["H", "4e", 0.489, 0.7521, 0.3599], ["B", "4e", 0.2763, 0.5918, 0.2244], ["O", "4e", 0.1422, 0.5983, 0.3858], ["O", "4e", 0.1421, 0.6458, 0.9747], ["O", "4e", 0.3323, 0.0457, 0.6909], ["O", "4e", 0.4917, 0.161, 0.1657]], "relaxed_in": "r²SCAN+rVV10", "starting_structure": "a measured one from the Crystallography Open Database"}, "values": {"electron_frohlich_coupling": 2.56, "electron_polaron_binding_meV": 192, "electron_polaron_mass_m_e": 0.92, "hole_frohlich_coupling": 9.69, "hole_polaron_binding_meV": null, "hole_polaron_mass_m_e": null, "mean_longitudinal_polar_phonon_meV": 73}, "ground_state": {"method": "r²SCAN+rVV10", "program": "dft", "energy_above_hull_meV_per_atom": 0, "magnetic_order": "none"}, "notes_on_the_results": {"notes": ["ε∞ is 2.22 and ε₀ is 4.55, and 1/ε∞ − 1/ε₀, as a mean over directions, is 0.230. The longitudinal polar modes that screen most lie between 24 and 163 meV. One mean stands for them only roughly.", "Electrons, at Γ: the conductivity mass is 0.55, and α uses ⟨√m⟩² = 0.55. Summed over the polar modes, α is 2.56, and with a mean phonon of 73 meV the length √(ħ/2mω) is 9.8 Å. The polaron is bound by 192 meV, and its mass is 0.92.", "Holes, at Γ: the conductivity mass is 6.7, and α uses ⟨√m⟩² = 8.1. Summed over the polar modes, α is 9.69, and with a mean phonon of 73 meV the length √(ħ/2mω) is 2.5 Å. The polaron is bound by 933 meV, and its mass is 1700. With the band's anisotropy, the coupling is taken to add to the polaron's mass as α = 11.71 would in a round band. By direction and band, the masses run from about 3.7 to 22 or more, so one mass stands for them only roughly. The polaron's binding and mass count as no value, since so strongly coupled a carrier may well trap itself and hop, which a large polaron's model doesn't describe.", "The lowest vibration at Γ, at 27 cm⁻¹, is too near zero to tell whether the crystal would distort.", "The remaining notes are on the crystal's structure and ground state.", "Its volume ends 6% smaller than in the measured structure from which it began. The calculation leaves out thermal and zero-point expansion."]}, "run_times": {"this_property": ["r²SCAN+rVV10 finite-difference Γ-point phonons with their ground state (40 atoms, 32 k-points): 5.2 min on 16 vCPUs (Intel Xeon).", "r²SCAN DFPT permittivity and Born charges with their ground state (40 atoms, 32 k-points, further k-points of its own for the field's response): 20 s on 16 vCPUs (AMD EPYC).", "r²SCAN+rVV10 single point with band energies (40 atoms, 32 k-points, bands at 105 k-points): 14 s on 16 vCPUs (Intel Xeon).", "Together these used 91 vCPU-minutes."]}}